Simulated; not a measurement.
{"formula": "GaN", "space_group": "P6_3mc", "property": "the gap in a hybrid that is tuned to an exact condition in this crystal", "method": {"name": "an optimally tuned hybrid, starting from the crystal as relaxed in r²SCAN", "program": "Our DFT code; Quantum ESPRESSO 7.5 and the patched development version 8.0dev_s227 for the tuning; Wannier90 4.0.3", "run_in": "an optimally tuned hybrid with spin–orbit coupling", "in_general": "It is a PBE-based variant of Wing et al.'s hybrid (arXiv:2012.03278). Exact exchange has a share 1/ε∞ at long range. At short range it is tuned until removing an electron from a valence Wannier function costs its level's depth. Elements beyond Ni bring spin–orbit coupling. On 16 simple solids' measured cells, ours missed measured gaps by 0.13 eV on average, 0.4 at worst, allowing for omitted zero-point motion. Quantum ESPRESSO gives the energies, Wannier90 the function, pydefect the images' term and our DFT code the bands. Our own scripts find the share and the function's level and spread, and take spin–orbit coupling and off-mesh edges from a simpler hybrid.", "caveats": ["With r²SCAN's permittivity in place of a hybrid's, this version's gaps lay 0.1 eV under the published method's on average in 16 solids, and 0.3 eV under at most."]}, "notes": ["The crystal as relaxed in r²SCAN was calculated, with no atom moved, in a hybrid based on PBE whose share of exact exchange changes smoothly with the distance between electrons, from one value to another, and is half-way at 1.3 Å. That distance, set by a range parameter of 0.2 per bohr, is held fixed. Quantum ESPRESSO and Wannier90 tuned the share, and our DFT code gave the bands.", "The share at short range was tuned on a Wannier function of the topmost isolated valence bands (3 per formula unit), the one whose mean level was highest in a first trial. Its centre is at N, and its spread is 1.88 Å²."], "values": {"band_gap_by_the_optimally_tuned_hybrid_in_eV": 3.48, "excess_of_the_least_direct_gap_over_the_band_gap_by_the_optimally_tuned_hybrid_in_eV": 0, "tuned_share_of_exact_exchange_at_short_range_in_%": 22, "spread_of_the_Wannier_function_that_it's_tuned_on_in_Å²": 1.88}, "structure": {"cell": {"a": 3.183, "c": 5.183}, "sites": [["Ga", "2b", "1/3", "2/3", 0], ["N", "2b", "1/3", "2/3", 0.3769]], "relaxed_in": "r²SCAN", "starting_structure": "a calculated one from the Materials Project"}, "notes_on_the_results": {"notes": ["At long range the share is 18.4%, the inverse of the electronic permittivity, which by perturbation theory in r²SCAN is 5.42, the mean of the principal values 5.37, 5.37 and 5.53.", "In exact theory, taking an electron out of the highest filled level costs just that level's depth. A solid's bands are too spread out to show whether a hybrid obeys this, so it is asked of the function. In a cell of 48 atoms, with 0.47 eV added for the hole's periodic images, taking the electron out cost 0.03 eV more than the depth at a share of 21%, and 0.14 eV less than the depth at a share of 27%. A straight line through those gives the tuned share, 22.0%. An error of a tenth in the images' term would move that by 1.6 points.", "Band gap in the tuned hybrid, with spin–orbit coupling: 3.48 eV, direct, at Γ. Without the coupling the band gap is 3.49 eV."]}, "run_times": {"this_calculation": ["Our DFT code, r²SCAN DFPT permittivity and Born charges with their ground state (4 atoms, 486 k-points, 600-point k-mesh for the field's response in a reduced basis): 54 s on 4 vCPUs (Intel Xeon).", "pydefect, image-charge correction: 2 s on 4 vCPUs (AMD EPYC).", "Our DFT code, PBE-based global hybrid single point (4 atoms, 245 k-points): 5 s on 16 vCPUs (Intel Xeon).", "Our DFT code, range-separated hybrid single point (4 atoms, 245 k-points): 10 s on 16 vCPUs (Intel Xeon).", "Our DFT code, r²SCAN+SOC single point with band energies (4 atoms, 144 k-points, with a search for the band edges over many further k-points): 27 s on 4 vCPUs (Intel Xeon).", "Our DFT code, PBE-based global hybrid+SOC single point (4 atoms, 245 k-points): 39 s on 16 vCPUs (Intel Xeon)."]}}